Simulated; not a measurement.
{"material": "Mo(110) on Y₂Si₂O₇(110) (thortveitite structure)", "family": "metal films on oxides and halides", "design": {"metal": "Mo(110)", "substrate": "Y2Si2O7(110)"}, "interface": "Mo(110) on Y₂Si₂O₇(110) (thortveitite structure)", "metal_structure": "bcc", "model": "A clean film on a clean face, at 0 K. It is strained to a common cell with at least six of its atoms to a layer, and never to a smaller one or a multiple of that, even where the two lattices match, so it usually meets the face at many different sites. The work of adhesion is the work to part them, or twice the metal's surface energy if that is less. The contact angle follows from it by the Young–Dupré equation.", "method": "r²SCAN+rVV10 with PAW at 450 eV, in the DFT code. The learned potential PET-MAD searched for the face's reconstruction and the film's placing, and DFT relaxed the lowest that it found, with the ceramic's lower half held and the film's outer layers rigid. There is no dipole correction. Each material's crystal and surface energy, and an insulator's band edges, were calculated once beforehand, and aren't among this design's timed runs.", "check_against_measurements": {"summary": "The work of adhesion was compared with published wetting, mostly read at second hand (Harding 1970, Ogino 1973, Li 1992, Gladkikh 2015, and others). Nearly all is of liquid drops, whose works were divided by 0.78, the median ratio of the liquids' measured tensions to the calculated surface energies. On 46 pairs, changes were 0.73 J/m² off, against 0.84 for predicting none, but changes of substrate alone were no better than predicting none, and Fe, Co and Ni on silica came out about 1 J/m² too low. So the least change is supported only for a change of metal. A single contact angle, fitted to all pairs, does better, at 0.60. Pairs that reacted in the laboratory were left out, though some are allowed here, such as Ti on MgO. The angle was not scored, and the height and the barrier are unchecked. Three pairs that were found later, on Y₂O₃ and BaTiO₃, were missed by 0.4 to 0.6 J/m², and leave those figures nearly as they are. Only 16 of the listed crystals were compared, so the rest are unchecked, as are films of Sb, Bi and compounds.", "properties": {"work of adhesion": {"bar": "missed, with an error in a change of 0.73 J/m² where at most 0.45 was allowed, and 73% of signs right where 80% were needed", "least_change_taken_as_resolved": "0.8 J/m²"}}, "failed": {"a work of adhesion's change between two substrates": "an error in a change of 0.68 J/m², against a bar of 0.45 and 0.60 for predicting no change"}}, "work_of_adhesion_J_per_m2": 1.24, "work_to_part_J_per_m2": 1.24, "work_to_part_before_sides_relax_J_per_m2": 1.75, "work_to_part_by_PET_MAD_J_per_m2": 0.87, "contact_angle_degrees": 129, "metal_surface_energy_J_per_m2": 3.37, "ceramic_surface_energy_mean_of_both_faces_J_per_m2": 1.31, "first_layer_above_highest_ceramic_atom_angstrom": 1.99, "first_layer_to_nearest_ceramic_atom": {"Mo–O": {"least_angstrom": 2.17, "mean_angstrom": 2.66}, "Mo–Y": {"least_angstrom": 2.93, "mean_angstrom": 3.39}, "Mo–Si": {"least_angstrom": 2.98, "mean_angstrom": 3.73}}, "in_the_top_angstrom_of_a_cell_of_the_bare_face": "2 O, 1 Y and 1 Si", "area_angstrom2": 79.3, "film_principal_strains": [0.0444, -0.012], "angle_as_laid_between_film_shortest_in_plane_bond_and_face_shortest_repeat_degrees": 47.2, "k_mesh": [3, 3, 1], "electron_barrier_with_HSE06_edges_eV": 1.95, "ceramic_HSE06_gap_on_its_mesh_eV": 6.62, "barrier_range_over_the_middle_atoms_eV": 0.45, "barrier_definition": "The bulk's HSE06 conduction edge, lined up on the electrostatic potential at the slab's middle atoms, less the slab's r²SCAN+rVV10 Fermi level. The range is the span of those atoms' line-ups. That span is between single sites of a thin, relaxed slab, and isn't the mean's error. In 173 test designs the innermost atoms alone moved the mean by at most about 0.25 eV.", "bulk_HSE06_and_r2SCAN_edges_seconds_on_16_CPUs": 20, "crystals": ["Y₂Si₂O₇ is indexed in C2/m, with a = 6.875 Å, b = 8.963 Å, c = 4.717 Å, β = 101.7°, as DFT relaxed it. It started from the Crystallography Open Database's entry 2013549, which PET-MAD relaxed first."], "structure_relaxed_by_PET_MAD": {"cell_angstrom": [[-5.416, 5.605, 0.0], [-8.735, -5.605, 0.0], [0.0, 0.0, 29.396]], "elements": ["O", "O", "O", "O", "O", "O", "Y", "Y", "Y", "Si", "Si", "Si", "O", "O", "O", "O", "O", "O", "O", "O", "O", "Si", "Si", "Si", "Y", "Y", "Y", "O", "O", "O", "O", "O", "O", "O", "O", "O", "O", "O", "O", "Y", "Y", "Y", "Si", "Si", "Si", "O", "O", "O", "O", "O", "O", "O", "O", "O", "Si", "Si", "Si", "Y", "Y", "Y", "O", "O", "O", "O", "O", "O", "Mo", "Mo", "Mo", "Mo", "Mo", "Mo", "Mo", "Mo", "Mo", "Mo", "Mo", "Mo", "Mo", "Mo", "Mo", "Mo", "Mo", "Mo", "Mo", "Mo", "Mo", "Mo", "Mo", "Mo", "Mo", "Mo", "Mo", "Mo", "Mo", "Mo", "Mo", "Mo", "Mo", "Mo", "Mo", "Mo", "Mo", "Mo", "Mo", "Mo", "Mo", "Mo", "Mo", "Mo"], "positions_angstrom": [[-7.64, 3.027, 5.726], [-11.657, -2.577, 5.726], [-6.94, -2.577, 5.726], [-4.449, 0.73, 5.5], [-8.467, -4.874, 5.5], [-9.166, 0.73, 5.5], [-1.251, -0.68, 6.073], [-10.685, -0.68, 6.073], [-5.968, -0.68, 6.073], [-8.317, 1.747, 6.428], [-3.6, 1.747, 6.428], [-7.618, -3.858, 6.428], [-7.196, 0.748, 7.148], [-2.479, 0.748, 7.148], [-11.913, 0.748, 7.148], [-9.236, 2.3, 7.691], [-4.519, 2.3, 7.691], [-8.536, -3.304, 7.691], [-6.013, 4.511, 8.093], [-10.031, -1.093, 8.093], [-5.314, -1.093, 8.093], [-5.144, 3.315, 8.805], [-9.162, -2.289, 8.805], [-4.444, -2.289, 8.805], [-6.802, 0.303, 9.303], [-2.085, 0.303, 9.303], [-11.519, 0.303, 9.303], [-3.272, -1.587, 9.692], [-3.972, 4.018, 9.692], [-7.989, -1.587, 9.692], [-6.093, 2.366, 9.723], [-10.11, -3.239, 9.723], [-5.394, -3.239, 9.723], [-8.212, 1.022, 10.921], [-3.48, 1.022, 10.959], [-7.544, -4.549, 11.038], [-6.367, 5.021, 11.049], [-10.366, -0.594, 11.028], [-5.666, -0.543, 11.098], [-7.517, 3.102, 11.368], [-11.526, -2.498, 11.349], [-6.791, -2.474, 11.389], [-9.136, 0.06, 11.851], [-4.405, 0.076, 11.906], [-13.888, 0.043, 11.914], [-3.547, -1.133, 12.59], [-12.982, -1.151, 12.558], [-8.256, -1.095, 12.607], [-4.933, 1.094, 13.084], [-9.142, -4.753, 13.188], [-9.777, 1.079, 12.955], [-6.879, 2.78, 13.533], [-10.779, -2.692, 13.499], [-6.234, -2.818, 13.601], [-5.857, 1.734, 14.263], [-10.026, -3.916, 14.283], [-10.568, 1.722, 14.225], [-2.784, -1.399, 14.673], [-12.204, -1.395, 14.608], [-7.613, -1.457, 14.712], [-9.465, 2.466, 15.143], [-4.941, 2.586, 15.339], [-8.978, -3.305, 15.387], [-6.584, 0.54, 15.108], [-2.421, 0.77, 14.985], [-11.298, 0.538, 15.055], [-11.06, 0.037, 17.209], [-14.106, 0.618, 17.3], [-16.003, -1.407, 17.511], [-17.924, -3.373, 17.248], [-15.233, 3.305, 17.215], [-17.116, 0.989, 17.177], [-19.105, -0.911, 17.374], [-12.216, 2.685, 17.452], [-13.045, -1.918, 17.362], [-20.242, 1.638, 17.179], [-22.194, -0.289, 17.459], [-9.551, -0.099, 19.439], [-12.608, 0.355, 19.417], [-14.472, -1.668, 19.489], [-16.371, -3.676, 19.464], [-13.789, 2.954, 19.436], [-15.664, 0.929, 19.393], [-17.576, -1.142, 19.466], [-19.45, -3.207, 19.432], [-16.845, 3.421, 19.395], [-18.736, 1.392, 19.406], [-20.619, -0.603, 19.47], [-11.074, 0.132, 21.674], [-14.139, 0.642, 21.674], [-16.029, -1.396, 21.674], [-17.919, -3.434, 21.674], [-15.315, 3.19, 21.674], [-17.204, 1.152, 21.674], [-19.094, -0.886, 21.674], [-12.25, 2.68, 21.674], [-12.964, -1.906, 21.674], [-20.27, 1.661, 21.674], [-22.16, -0.377, 21.674], [-9.541, -0.122, 23.896], [-12.607, 0.387, 23.896], [-14.496, -1.651, 23.896], [-16.386, -3.689, 23.896], [-13.782, 2.935, 23.896], [-15.672, 0.897, 23.896], [-17.562, -1.141, 23.896], [-19.451, -3.179, 23.896], [-16.847, 3.444, 23.896], [-18.737, 1.406, 23.896], [-20.627, -0.632, 23.896]]}, "structure_relaxed_by_DFT": {"cell_angstrom": [[-5.416, 5.605, 0.0], [-8.735, -5.605, 0.0], [0.0, 0.0, 29.396]], "elements": ["O", "O", "O", "O", "O", "O", "Y", "Y", "Y", "Si", "Si", "Si", "O", "O", "O", "O", "O", "O", "O", "O", "O", "Si", "Si", "Si", "Y", "Y", "Y", "O", "O", "O", "O", "O", "O", "O", "O", "O", "O", "O", "O", "Y", "Y", "Y", "Si", "Si", "Si", "O", "O", "O", "O", "O", "O", "O", "O", "O", "Si", "Si", "Si", "Y", "Y", "Y", "O", "O", "O", "O", "O", "O", "Mo", "Mo", "Mo", "Mo", "Mo", "Mo", "Mo", "Mo", "Mo", "Mo", "Mo", "Mo", "Mo", "Mo", "Mo", "Mo", "Mo", "Mo", "Mo", "Mo", "Mo", "Mo", "Mo", "Mo", "Mo", "Mo", "Mo", "Mo", "Mo", "Mo", "Mo", "Mo", "Mo", "Mo", "Mo", "Mo", "Mo", "Mo", "Mo", "Mo", "Mo", "Mo", "Mo", "Mo"], "positions_angstrom": [[-7.64, 3.027, 5.726], [-11.657, -2.577, 5.726], [-6.94, -2.577, 5.726], [-4.449, 0.73, 5.5], [-8.467, -4.874, 5.5], [-9.166, 0.73, 5.5], [-1.251, -0.68, 6.073], [-10.685, -0.68, 6.073], [-5.968, -0.68, 6.073], [-8.317, 1.747, 6.428], [-3.6, 1.747, 6.428], [-7.618, -3.858, 6.428], [-7.196, 0.748, 7.148], [-2.479, 0.748, 7.148], [-11.913, 0.748, 7.148], [-9.236, 2.3, 7.691], [-4.519, 2.3, 7.691], [-8.536, -3.304, 7.691], [-6.013, 4.511, 8.093], [-10.031, -1.093, 8.093], [-5.314, -1.093, 8.093], [-5.144, 3.315, 8.805], [-9.162, -2.289, 8.805], [-4.444, -2.289, 8.805], [-6.802, 0.303, 9.303], [-2.085, 0.303, 9.303], [-11.519, 0.303, 9.303], [-3.272, -1.587, 9.692], [-3.972, 4.018, 9.692], [-7.989, -1.587, 9.692], [-6.093, 2.366, 9.723], [-10.11, -3.239, 9.723], [-5.394, -3.239, 9.723], [-8.225, 1.021, 10.875], [-3.49, 1.021, 10.904], [-7.563, -4.547, 11.006], [-6.374, 5.011, 11.021], [-10.378, -0.596, 11.004], [-5.674, -0.546, 11.074], [-7.539, 3.101, 11.377], [-11.542, -2.501, 11.354], [-6.793, -2.477, 11.4], [-9.152, 0.075, 11.822], [-4.417, 0.097, 11.875], [-13.906, 0.048, 11.892], [-3.568, -1.103, 12.578], [-12.992, -1.138, 12.537], [-8.271, -1.078, 12.576], [-4.95, 1.177, 12.994], [-9.178, -4.743, 13.15], [-9.791, 1.144, 12.883], [-6.918, 2.818, 13.511], [-10.806, -2.666, 13.479], [-6.282, -2.845, 13.606], [-5.896, 1.744, 14.202], [-10.059, -3.903, 14.249], [-10.578, 1.712, 14.196], [-2.813, -1.368, 14.682], [-12.272, -1.404, 14.603], [-7.65, -1.457, 14.694], [-9.49, 2.474, 15.116], [-4.997, 2.577, 15.294], [-9.009, -3.282, 15.339], [-6.63, 0.528, 14.986], [-2.462, 0.803, 14.957], [-11.248, 0.485, 15.007], [-11.043, 0.056, 17.213], [-14.1, 0.626, 17.323], [-15.967, -1.435, 17.484], [-17.908, -3.409, 17.248], [-15.205, 3.25, 17.255], [-17.102, 1.012, 17.222], [-19.081, -0.895, 17.403], [-12.206, 2.687, 17.477], [-13.005, -1.948, 17.393], [-20.218, 1.609, 17.176], [-22.13, -0.309, 17.46], [-9.524, -0.116, 19.442], [-12.579, 0.34, 19.438], [-14.454, -1.69, 19.478], [-16.345, -3.694, 19.478], [-13.757, 2.921, 19.456], [-15.632, 0.914, 19.426], [-17.542, -1.15, 19.467], [-19.42, -3.218, 19.449], [-16.809, 3.415, 19.413], [-18.703, 1.376, 19.442], [-20.588, -0.601, 19.484], [-11.044, 0.12, 21.649], [-14.109, 0.629, 21.649], [-15.999, -1.409, 21.649], [-17.888, -3.447, 21.649], [-15.284, 3.177, 21.649], [-17.174, 1.139, 21.649], [-19.064, -0.899, 21.649], [-12.219, 2.667, 21.649], [-12.933, -1.918, 21.649], [-20.239, 1.648, 21.649], [-22.129, -0.39, 21.649], [-9.511, -0.135, 23.872], [-12.576, 0.375, 23.872], [-14.466, -1.664, 23.872], [-16.356, -3.702, 23.872], [-13.752, 2.922, 23.872], [-15.641, 0.884, 23.872], [-17.531, -1.154, 23.872], [-19.421, -3.192, 23.872], [-16.817, 3.432, 23.872], [-18.707, 1.394, 23.872], [-20.596, -0.644, 23.872]]}, "run_times": ["search of a film's placings with PET-MAD (110 atoms): 94 s on 16 vCPUs (AMD EPYC).", "r²SCAN+rVV10 relaxation of a slab, 5 runs (44 to 110 atoms): 31 to 256 s each on 16 vCPUs (AMD EPYC).", "r²SCAN+rVV10 levels of a slab (110 atoms): 61 s on 16 vCPUs (AMD EPYC)."]}